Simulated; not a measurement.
{"formula": "Mg2AgGa2", "space_group": "C2/m", "property": "plasma frequency and Fermi velocity", "method": {"name": "r²SCAN", "program": "The DFT code and BoltzTraP2 26.3.1", "known_error": "In our tests on 28 metals, its plasma frequencies missed the measured ones by 13% in the median and were mostly too high, most of all in the magnets Fe and FeSn, at 1.7 and 2.6 times the measured."}, "notes": ["BoltzTraP2 interpolated the bands from 2225 irreducible k-points. The sums over the Fermi surface are at 300 K, without spin–orbit coupling. The plasma frequency is Drude's, unscreened. All electrons are taken to have one mean free path λ, which isn't calculated. Correlations that make electrons heavier are left out."], "values": {"plasma_frequency_eV": 6.43, "rms_fermi_velocity_1e5_m_per_s": 10.6, "resistivity_times_mean_free_path_1e-16_ohm_m2": 13.2, "lowest_plasma_frequency_eV": 5.7, "highest_plasma_frequency_eV": 7.33, "resistivity_times_mean_free_path_along_best_axis_1e-16_ohm_m2": 10.8, "resistivity_times_mean_free_path_along_worst_axis_1e-16_ohm_m2": 16.0}, "structure": {"cell": {"a": 9.895, "b": 4.405, "c": 9.321, "beta": 111.92}, "sites": [["Mg", "4i", 0.0317, 0, 0.3417], ["Mg", "4i", 0.1689, 0, 0.0828], ["Ag", "4i", 0.2745, 0, 0.6544], ["Ga", "4i", 0.3717, 0, 0.3982], ["Ga", "4i", 0.4652, 0, 0.1229]], "relaxed_in": "r²SCAN", "starting_structure": "a calculated one from the Alexandria database"}, "ground_state": {"method": "r²SCAN", "program": "dft", "energy_above_hull_meV_per_atom": 42, "magnetic_order": "none"}, "notes_on_the_results": {"notes": ["The plasma frequency is 7.33 eV at 14° from c, 6.14 along b and 5.70 at 14° from the normal to the bc plane, with a root mean square of 6.43. On their own k-mesh, these sums have 0.27 states per eV and atom at the Fermi level.", "The resistivity times λ is 10.8 × 10⁻¹⁶ Ω m² at 18° from c, 13.8 along b and 16.0 at 18° from the normal to the bc plane, with a harmonic mean of 13.2."]}, "run_times": {"this_property": ["r²SCAN single point with band energies, 8 runs (10 atoms, 240 k-points): from 11 s (bands at 134 k-points) to 51 s (bands at 320 k-points) on 16 vCPUs (Intel Xeon), summing to 4.2 min.", "BoltzTraP2, band interpolation and Boltzmann transport, 4 runs (10 atoms, 6 bands): from 11 s (134 irreducible k-points) to 24 s (2,225 irreducible k-points) on 4 vCPUs (Intel Xeon), summing to 59 s.", "Together these used 72 vCPU-minutes."]}}